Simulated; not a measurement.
{"material": "amorphous Al₆₂Y₃₁La₇ oxide", "nominal_atomic_percent": {"Al": 24.8, "La": 2.8, "O": 60.0, "Y": 12.4}, "how_its_cells_were_made": "The learned potential PET-MAD-S 1.6 cooled 6 melts of about 100 atoms (starting temperature 3500 to 4400 K) at 77 to 98 K/ps, with its pressure corrected to DFT's, to 45% of their starting temperature, and then to 300 K in a few ps. VASP, in r²SCAN+rVV10 without spin, then relaxed each glass's atoms and volume at 0 K. Springs kept the hot anions from pairing. So fast a quench leaves more disorder than a real glass has, and the composition may really crystallise or unmix.", "cell": "Number 5 of 6. One cell's values scatter about the glass's.", "atoms_in_the_cell": {"Al": 25, "La": 3, "O": 60, "Y": 12}, "structure": {"method": "A learned potential's quench, last relaxed in r²SCAN+rVV10 by our DFT code.", "cubic_cell_side_angstrom": 10.811, "positions_angstrom": {"Al": [[4.61, 2.1, 2.49], [9.82, 3.74, 1.07], [1.09, 5.89, 4.52], [0.7, 4.05, 6.44], [8.34, 8.12, 0.85], [7.97, 9.96, 5.16], [9.62, 3.17, 8.94], [4.32, 5.53, 3.96], [10.79, 2.69, 4.08], [0.98, 5.87, 1.47], [1.02, 8.76, 1.25], [6.14, 5.52, 6.61], [5.69, 8.07, 5.72], [5.44, 0.19, 7.41], [5.27, 10.7, 4.81], [7.45, 0.17, 0.04], [9.66, 0.06, 2.65], [8.41, 7.21, 6.49], [8.51, 4.25, 5.45], [5.03, 1.95, 10.77], [7.63, 1.92, 3.67], [8.2, 0.49, 7.9], [1.79, 3.17, 1.61], [0.54, 7.86, 6.64], [7.8, 5.34, 10.45]], "La": [[2.73, 9.63, 8.54], [10.7, 0.51, 10.4], [0.21, 6.24, 9.25]], "O": [[1.71, 9.81, 10.72], [0.21, 3.91, 8.22], [6.94, 9.29, 0.56], [1.76, 2.08, 0.23], [9.81, 2.61, 10.57], [4.25, 0.75, 3.68], [8.3, 4.58, 1.17], [2.74, 2.26, 2.72], [8.08, 10.27, 9.31], [1.06, 1.45, 4.83], [9.37, 1.54, 3.61], [4.58, 3.78, 3.94], [8.75, 0.33, 1.18], [7.81, 3.67, 3.98], [8.93, 5.95, 5.35], [6.71, 1.68, 10.36], [2.38, 8.92, 2.54], [10.74, 5.04, 0.35], [8.18, 7.06, 10.25], [6.41, 2.16, 2.48], [6.11, 4.95, 10.44], [1.45, 7.21, 0.49], [1.15, 4.07, 4.58], [9.16, 9.69, 3.82], [4.23, 0.62, 6.21], [7.53, 7.36, 2.23], [0.89, 5.83, 6.43], [6.72, 1.36, 7.56], [4.52, 0.72, 1.05], [6.82, 7.05, 7.31], [2.56, 5.16, 9.29], [9.97, 3.25, 5.73], [4.38, 2.39, 9.21], [5.03, 10.03, 8.79], [6.96, 0.48, 4.47], [4.66, 3.32, 1.08], [0.11, 3.15, 2.31], [4.85, 7.59, 10.7], [7.25, 4.19, 6.64], [0.58, 7.68, 4.86], [4.95, 4.93, 7.68], [2.85, 6.31, 4.54], [5.0, 8.96, 4.19], [5.54, 6.25, 5.12], [9.5, 1.61, 8.18], [1.67, 7.6, 8.08], [8.41, 4.42, 9.09], [6.2, 9.78, 6.29], [8.93, 10.5, 6.52], [7.67, 8.18, 5.19], [2.4, 3.52, 6.8], [9.78, 7.69, 7.42], [0.18, 6.07, 2.99], [2.36, 4.81, 1.56], [4.05, 7.97, 6.58], [10.0, 8.37, 1.36], [1.4, 0.83, 8.38], [4.89, 6.09, 2.37], [1.32, 9.53, 6.42], [0.42, 10.62, 1.95]], "Y": [[4.0, 5.53, 0.16], [2.29, 2.89, 8.96], [5.46, 8.18, 1.96], [3.08, 5.94, 7.26], [3.08, 2.37, 4.99], [6.43, 4.34, 2.21], [2.59, 0.22, 1.81], [6.32, 3.36, 8.58], [9.33, 7.49, 3.58], [0.16, 0.58, 6.56], [6.34, 8.35, 9.32], [2.67, 8.62, 4.7]]}}, "density": {"method": "The volume that VASP's r²SCAN+rVV10 gave after the learned potential's quench.", "known_error": "It was 4% from the measured density (root mean square) in 45 oxide glasses and dense films.", "g_per_cm3": 4.1}, "thermal_conductivity": {"method": "Calculated by the harmonic theory of Allen and Feldman, in r²SCAN+rVV10 without spin, by our plane-wave PAW DFT code. That relaxed the cell's atoms again at its volume, to 0.003 eV/Å, and found its force constants by perturbation theory, at 500 eV and Γ. They were interpolated to 4×4×4 wavevectors, with the long-ranged forces of the Born charges. A mode's diffusivity sums its couplings to the others by the heat flux, and we gave that sum's delta function a Gaussian's standard deviation of 1.3 meV, which is four spacings of the lower half of the modes. The modes have Bose–Einstein statistics, and the structure is frozen at every temperature. Anharmonicity, the long free paths of sound waves, any electrons' heat and a film's interfaces are left out.", "known_error": "It usually reads low, and it failed its check on films. For about 55 bulk oxide glasses at room temperature, it gave a median 0.8 of the measured value, and 0.65 to 1.1 for eight in ten. About a quarter of those were measured as diffusivities, which we multiplied by our own heat capacities. For 19 oxide and nitride films the median was 0.8 too, but that range was 0.5 to 1.6, and it predicted the changes between one laboratory's films no better than assuming none. In–Zn and In–Ga–Zn oxides read 0.45 to 0.75, and no oxide of Hf or Zr could be checked. Other temperatures are nearly unchecked, and the cold values can be much lower still, as Si₃N₄'s was at 100 K.", "at_300_k_w_per_m_k": 0.951, "along_x_y_and_z_at_300_k_w_per_m_k": [0.958, 0.988, 0.907], "by_temperature_w_per_m_k": {"100 K": 0.423, "150 K": 0.622, "200 K": 0.768, "250 K": 0.874, "300 K": 0.951, "400 K": 1.05, "500 K": 1.11, "600 K": 1.14}}, "dielectric_response": {"method": "Perturbation theory in r²SCAN+rVV10 by our DFT code, on a shifted 2×2×2 mesh, with the ions' part from the harmonic modes at Γ. One soft mode can dominate that part in a cell.", "known_error": "These weren't themselves checked against measurements. In 356 oxide cells both constants were a median 2% above those of a method in VASP, whose static constant erred by about 25% against measured oxides. That one was 1.6 to 1.8 times too high for five of nine films with much La or Zr, and only 0.4 to 0.6 of the four highest measured constants, those of Nb₂O₅, SrTa₂O₆, LaLuO₃ and a bismuth borate.", "electronic_dielectric_constant": 3.24, "static_dielectric_constant": 12.5, "mean_born_charges_e": {"Al": 2.7, "La": 3.9, "O": -2.04, "Y": 3.63}}, "run_times": ["r²SCAN+rVV10 relaxation, perturbation theory with a field and Allen–Feldman sums in our DFT code (100 atoms): 455 s on 16 vCPUs (AMD EPYC)."]}